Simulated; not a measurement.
{"film": "amorphous SiO₂", "guest": "Cs", "charge": "+1", "method": "Plane-wave PAW DFT in our DFT code, at Γ, in fixed periodic cells with one added atom of the guest. Many starts were proposed by a learned potential, and r²SCAN found every structure here, with a cutoff of 330 eV, coarse grids and a held total spin. Energies are single points at those structures, with a free spin and the program's search for lower electronic states, in r²SCAN, r²SCAN+rVV10 and PBEsol at 570 eV, and in HSE06 and DD-PBE0 at 510 eV. (The cutoffs are smooth, and the program's warnings quote their upper ends, 10% higher.) Another method may prefer another site, spin or path than r²SCAN's. DD-PBE0 is PBE0 with 1/ε∞ of exact exchange, here 0.47. A full shell with a wide gap was tested for a magnetic state only in r²SCAN. There is no spin–orbit coupling, and no thermal or zero-point term. A cell's highest filled and lowest empty Kohn–Sham levels are given where they lie at the guest, shifted for its images, which can put them outside the gap.", "cells": "The film is modelled by 6 periodic cells, with no surface, which were chosen from 12 for a low energy, a wide gap and few dangling bonds. First the learned potential PET-MAD-S 1.6 quenched them from the melt at a median rate of about 80 K/ps, with springs to keep hot anions from pairing. r²SCAN, in an earlier build of our DFT code, then aged each by keeping whichever of over 100 local disturbances lowered it, and r²SCAN+rVV10 relaxed it to zero stress. This record uses 4 of them.", "check_against_measurements": "This missed its check. In SiO₂, r²SCAN's barriers of Na⁺ and Cu⁺ are 32% and 19% under those from transit times in thermal oxide: 0.66 eV (Stagg, Appl. Phys. Lett., 1977) and 0.93 ± 0.2 eV (Shacham-Diamand et al., J. Electrochem. Soc., 1993, where the charge is our assumption). Ag⁺'s and Cs⁺'s are 56% and 35% under measurements that may include an ion's injection or its release from a trap.", "known_errors": "Cells' barriers scatter by a median 21% of their mean. A missed chain leaves a barrier too high, and a missed site too low. Searched twice as hard from another seed, 11 barriers under 2.8 eV moved by a mean of 7% (37% at worst). Higher ones are usually too high: 11 moved by a mean of 12% (39% at worst), mostly downwards. The RPA, at r²SCAN's structures, differed from 113 full shells' barriers by a mean of 4%, and VASP's r²SCAN from 14 barriers by 1%. In cells four times as large, 9 barriers at charge +1 moved by a mean of 1.4%, and 3 other saddles weren't found again. Real films have rarer and deeper traps, and other defects, than a few small cells do.", "film_alone": {"atoms_in_a_cell": {"O": 72, "Si": 36}, "density_g_per_cm3": 2.24, "r²SCAN_permittivity_at_Γ_as_a_median_of_three_cells": {"static": 3.82, "optical": 2.14}, "gap_at_Γ_eV": {"r²SCAN": 6.39, "r²SCAN+rVV10": 6.27, "PBEsol": 5.66, "HSE06": 7.5, "DD-PBE0": 10.58}}, "definitions": "A cell's barrier is the highest top on the lowest chain of hops found that takes the guest from its lowest site to a site at least 10 Å away, and counts from the lowest site. The search, in r²SCAN, pulled the guest from the low sites in many directions, ran elastic bands between some of them, converged the saddles that mattered, and relaxed to both sides of each. The other methods were run only at the first site and r²SCAN's one or two highest tops, so they can miss their own highest. It's that atom's own barrier, with no field and no other defect. The charge is the whole cell's, and the barrier has no correction for its images. The film's strain energy is that of its atoms as they stand, with the guest taken away, over the untouched film. Its lasting change compares the last site with the first, each emptied and relaxed. Two of the film's atoms count as bonded up to 0.33 Å over their covalent radii's sum, unless both are Si, Ge, B or P and they share two or more N, O or C neighbours. A bond is listed as broken or made only if their distance also changes by over 0.5 Å, and a metal's contacts with metals, Si or Ge aren't listed.", "this_charge's_mean_energy_over_the_stablest_at_mid-gap_eV": {"r²SCAN": 0.0, "HSE06": 0.0}, "mean_barrier_eV": {"r²SCAN+rVV10": 1.83, "PBEsol": 1.62, "HSE06": 1.9, "DD-PBE0": 1.83}, "methods_spread_percent_of_r²SCAN's": 15, "methods_agree_on_the_cells'_order": true, "rates": {"about": "log₁₀ of the rate a second of such a move, from each method's mean barrier, with an assumed prefactor of 10¹³ a second, no field, and the film and the charge unchanged. An error of 0.2 eV is 1.5 powers of ten at 400 °C.", "100 °C": {"r²SCAN": -12.4, "r²SCAN+rVV10": -11.7, "PBEsol": -8.9, "HSE06": -12.7, "DD-PBE0": -11.7, "r²SCAN's_slowest_and_fastest_cells": [-19.5, 3.1]}, "400 °C": {"r²SCAN": -1.1, "r²SCAN+rVV10": -0.7, "PBEsol": 0.9, "HSE06": -1.2, "DD-PBE0": -0.7, "r²SCAN's_slowest_and_fastest_cells": [-5.0, 7.5]}}, "by_cell": {"cell 1": {"search": "191 pulls and 6 bands met 12 sites and 5 converged saddles, in 5,937 force calls, of which the last 3,694 gained little or nothing.", "barrier_eV": {"r²SCAN+rVV10": 2.34, "PBEsol": 2.07, "HSE06": 2.47, "DD-PBE0": 2.47, "RPA on r²SCAN's orbitals, at Γ only, with a screening cutoff of 400 eV": 2.37}, "r²SCAN": {"lowest_site": {"film's_bonds_changed": "none", "neighbours_Å": "O 3.07, O 3.09, O 3.25, O 3.31, O 3.51, O 3.54", "guest's_Bader_charge_e": 0.94, "cell's_moment_μB": 0, "film's_strain_energy_eV": 0.2, "atoms_within_3.6_Å_of_the_guest_xyz": "O -2.69 -0.57 -1.35; O 2.22 2.09 -0.52; O 2.11 1.54 1.93; O 0.21 -2.69 1.91; O -2.54 1.07 2.18; O 0.28 -3.49 -0.55"}, "highest_top": {"distance_from_the_lowest_site_Å": 5.9, "film's_bonds_changed_since_then": "none", "neighbours_Å": "O 2.73, O 2.76, O 2.83, O 3.01, O 3.02, O 3.04, O 3.05, O 3.26", "guest's_Bader_charge_e": 0.88, "cell's_moment_μB": 0, "film's_strain_energy_eV": 1.11, "atoms_within_3.6_Å_of_the_guest_xyz": "O -0.83 0.00 -2.60; O 0.36 2.23 -1.59; O 0.31 -1.77 2.19; O 0.23 -2.99 -0.16; O 0.79 2.76 0.95; O 1.27 0.79 2.65; O -1.96 -2.11 0.99; Si -0.51 -2.81 1.26; O -1.10 1.69 2.56; Si -0.54 1.59 -2.80; Si 1.48 -0.80 2.80; Si 0.47 2.19 2.43; Si 0.28 3.41 -0.46; O 2.75 -1.06 1.83; O 0.25 -2.32 -2.73; O 2.44 -2.32 -1.26"}, "hops": [{"top_eV": 1.01, "top_is": "the highest point of a pull or a band, as no saddle converged", "neighbours_at_the_top_Å": "O 2.81, O 2.87, O 2.88, O 2.91, O 2.97, O 3.16, O 3.45", "next_site_eV": 0.72, "neighbours_there_Å": "O 2.81, O 2.83, O 2.95, O 3.11, O 3.12, O 3.21, O 3.25, O 3.26, O 3.36", "guest_moves_Å": 4.8, "film's_largest_move_Å": 0.3, "lesser_sites_passed": 1}, {"neighbours_at_the_top_Å": "O 2.73, O 2.76, O 2.83, O 3.01, O 3.02, O 3.04, O 3.05, O 3.26", "next_site_eV": 0.34, "neighbours_there_Å": "O 2.85, O 3.01, O 3.07, O 3.08, O 3.18, O 3.18, O 3.23, O 3.35, O 3.39, O 3.41, O 3.54", "guest_moves_Å": 5.0, "film's_largest_move_Å": 0.4}, {"top_eV": 1.0, "neighbours_at_the_top_Å": "O 2.77, O 2.83, O 2.96, O 3.07, O 3.25, O 3.29, O 3.31", "next_site_eV": 0.0, "neighbours_there_Å": "O 3.07, O 3.09, O 3.25, O 3.31, O 3.51, O 3.54", "guest_moves_Å": 5.9, "film's_largest_move_Å": 0.2}], "film's_bonds_changed_at_the_end": "none", "lasting_change_in_the_film_eV": 0.0}}, "cell 2": {"search": "185 pulls and 5 bands met 11 sites and 5 converged saddles, in 4,631 force calls, of which the last 3,629 gained little or nothing.", "barrier_eV": {"r²SCAN+rVV10": 2.22, "PBEsol": 1.99, "HSE06": 2.3, "DD-PBE0": 2.15}, "r²SCAN": {"lowest_site": {"film's_bonds_changed": "none", "neighbours_Å": "O 3.34, O 3.41, O 3.44, O 3.44, O 3.53, O 3.60", "guest's_Bader_charge_e": 0.95, "cell's_moment_μB": 0, "film's_strain_energy_eV": 0.17}, "highest_top": {"distance_from_the_lowest_site_Å": 8.4, "film's_bonds_changed_since_then": "none", "neighbours_Å": "O 2.70, O 2.70, O 2.72, O 2.98, O 3.08, O 3.32", "guest's_Bader_charge_e": 0.9, "cell's_moment_μB": 0, "film's_strain_energy_eV": 1.27, "atoms_within_3.6_Å_of_the_guest_xyz": "O 0.91 -2.54 0.04; O -2.55 0.90 0.09; O 2.65 -0.63 0.01; O -0.83 2.70 0.94; Si -1.94 2.38 -0.19; O -1.13 2.36 -1.61; O 2.55 1.96 -0.83; Si 2.51 -2.26 -0.13; Si 3.36 0.82 0.02; O -1.55 -3.02 -0.97"}, "hops": [{"top_eV": 0.95, "neighbours_at_the_top_Å": "O 2.77, O 2.90, O 3.02, O 3.04, O 3.08, O 3.56, O 3.65", "next_site_eV": 0.54, "neighbours_there_Å": "O 2.83, O 2.96, O 3.18, O 3.18, O 3.31, O 3.43, O 3.46, O 3.48, O 3.49, O 3.51, O 3.53, O 3.60, O 3.69", "guest_moves_Å": 5.6, "film's_largest_move_Å": 0.5, "lesser_sites_passed": 1}, {"neighbours_at_the_top_Å": "O 2.70, O 2.70, O 2.72, O 2.98, O 3.08, O 3.32", "next_site_eV": 0.0, "neighbours_there_Å": "O 3.34, O 3.41, O 3.44, O 3.44, O 3.53, O 3.60", "guest_moves_Å": 6.1, "film's_largest_move_Å": 0.5}], "film's_bonds_changed_at_the_end": "none", "lasting_change_in_the_film_eV": 0.0}}, "cell 3": {"search": "91 pulls and 3 bands met 11 sites and 7 converged saddles, in 3,084 force calls, until nothing was left to try.", "barrier_eV": {"r²SCAN+rVV10": 2.07, "PBEsol": 1.77, "DD-PBE0": 2.06}, "r²SCAN": {"lowest_site": {"film's_bonds_changed": "none", "neighbours_Å": "O 3.27, O 3.29, O 3.32, O 3.41, O 3.46, O 3.54, O 3.54, O 3.58, O 3.65, O 3.69", "guest's_Bader_charge_e": 0.94, "cell's_moment_μB": 0, "film's_strain_energy_eV": 0.19, "atoms_within_3.6_Å_of_the_guest_xyz": "O -1.36 1.10 -2.77; O 2.33 2.12 -0.96; O 1.09 -0.40 3.11; O -2.00 -0.05 2.76; O 2.64 -1.65 1.52; O 3.48 -0.14 -0.60; O 0.43 -2.78 2.15; O -2.29 -1.40 -2.38"}, "highest_top": {"distance_from_the_lowest_site_Å": 2.8, "film's_bonds_changed_since_then": "none", "neighbours_Å": "O 2.68, O 2.74, O 2.79, O 2.90, O 3.06, O 3.16, O 3.31", "guest's_Bader_charge_e": 0.9, "cell's_moment_μB": 0, "film's_strain_energy_eV": 1.08, "atoms_within_3.6_Å_of_the_guest_xyz": "O -1.30 0.64 2.25; O 0.36 -1.98 -1.86; O 1.61 0.50 -2.22; O -0.63 2.71 0.81; O -0.85 -2.04 2.12; O 0.58 2.78 -1.40; Si 1.05 -0.89 -2.86; Si -0.94 -0.73 3.07; O 0.66 -3.24 0.29; Si -1.01 2.26 2.30; Si 1.73 2.13 -2.33"}, "hops": [{"neighbours_at_the_top_Å": "O 2.68, O 2.74, O 2.79, O 2.90, O 3.06, O 3.16, O 3.31", "next_site_eV": 0.18, "neighbours_there_Å": "O 2.92, O 3.10, O 3.13, O 3.15, O 3.19, O 3.27, O 3.28, O 3.28", "guest_moves_Å": 5.0, "film's_largest_move_Å": 0.1}, {"top_eV": 1.73, "neighbours_at_the_top_Å": "O 2.72, O 2.83, O 2.87, O 2.95, O 3.04, O 3.19, O 3.45", "next_site_eV": 0.16, "neighbours_there_Å": "O 2.98, O 2.99, O 3.04, O 3.11, O 3.21, O 3.30, O 3.52, O 3.54, O 3.67", "guest_moves_Å": 9.0, "film's_largest_move_Å": 0.2, "lesser_sites_passed": 2}], "film's_bonds_changed_at_the_end": "none", "lasting_change_in_the_film_eV": 0.0}}, "cell 4": {"search": "183 pulls and 1 bands met 8 sites and 3 converged saddles, in 4,288 force calls, of which the last 3,710 gained little or nothing.", "barrier_eV": {"r²SCAN": 0.73, "r²SCAN+rVV10": 0.7, "PBEsol": 0.63, "HSE06": 0.74, "DD-PBE0": 0.64}, "r²SCAN": {"lowest_site": {"film's_bonds_changed": "none", "neighbours_Å": "O 3.26, O 3.35, O 3.37, O 3.40, O 3.50, O 3.52, O 3.53, O 3.65", "guest's_Bader_charge_e": 0.95, "cell's_moment_μB": 0, "film's_strain_energy_eV": 0.19}, "highest_top": {"distance_from_the_lowest_site_Å": 6.8, "film's_bonds_changed_since_then": "none", "neighbours_Å": "O 2.80, O 2.88, O 3.05, O 3.11, O 3.20, O 3.30", "guest's_Bader_charge_e": 0.92, "cell's_moment_μB": 0, "film's_strain_energy_eV": 0.43, "atoms_within_3.6_Å_of_the_guest_xyz": "O 2.11 -0.98 -1.56; O -2.35 0.22 1.65; O -1.35 2.53 1.04; O 2.97 0.86 0.33; O -2.23 -2.16 0.77; O -2.15 -1.71 -1.83; Si -2.75 1.71 1.17; Si 3.36 -0.19 -0.88; O 0.10 -1.64 -3.12; Si -2.51 -1.33 2.13"}, "hops": [{"top_eV": 0.73, "neighbours_at_the_top_Å": "O 2.80, O 2.88, O 3.05, O 3.11, O 3.20, O 3.30", "next_site_eV": 0.02, "neighbours_there_Å": "O 2.99, O 3.14, O 3.17, O 3.27, O 3.31, O 3.37, O 3.49, O 3.59, O 3.64", "guest_moves_Å": 10.6, "film's_largest_move_Å": 0.1, "lesser_sites_passed": 2}], "film's_bonds_changed_at_the_end": "none", "lasting_change_in_the_film_eV": 0.0}}}, "run_times": ["further relaxations at one charge, in r²SCAN at the searches' cutoff, in our DFT code, 4 runs (109 atoms): 41 to 53 s each on one H200.", "a stretch of the search for hops, in r²SCAN at the searches' cutoff, in our DFT code, 4 runs (109 atoms): 293 to 533 s each on one H200.", "single points in r²SCAN, with the search for lower states, in our DFT code, 8 runs (108 to 109 atoms): 52 to 145 s each on 8 vCPUs (AMD EPYC).", "single points in r²SCAN, then r²SCAN+rVV10, then PBEsol, with the search for lower states, in our DFT code, 8 runs (109 atoms): 45 to 53 s each on 8 vCPUs (AMD EPYC).", "single points in HSE06, then DD-PBE0, with the search for lower states, in our DFT code, 8 runs (109 atoms): 16 to 24 s each on one H200.", "relaxations of the film with the guest taken out, in r²SCAN at the searches' cutoff, in our DFT code, 4 runs (108 atoms): 112 to 131 s each on 4 vCPUs (AMD EPYC).", "single point with r²SCAN, then the RPA, in our DFT code, 2 runs (109 atoms): 46 to 47 s each on one H200."]}